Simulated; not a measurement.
{"formula": "Na2(NH3)3BC3N3", "space_group": "Cmc2_1", "property": "band gap", "method": {"name": "HSE06, without phonons or spin–orbit coupling, but for the values that name the coupling", "program": "dft", "known_error": "In our tests on 150 semiconductors to which it gave 1 to 4 eV, HSE06 missed the measured gap by 0.3 eV on average, and was up to about 1 eV too narrow in ionic ones."}, "values": {"band_gap_eV": 3.25, "gap_type": "direct", "valence_top_at": "Γ", "conduction_bottom_at": "Γ", "least_direct_gap_eV": 3.25, "band_gap_with_spin_orbit_eV": 3.25}, "structure": {"cell": {"a": 7.863, "b": 10.366, "c": 11.376}, "sites": [["Na", "4a", 0, 0.0269, 0], ["Na", "4a", 0, 0.141, 0.2399], ["B", "4a", 0, 0.2832, 0.8386], ["C", "4a", 0, 0.1703, 0.756], ["C", "8b", 0.1623, 0.3484, 0.8742], ["N", "4a", 0, 0.085, 0.6882], ["N", "4a", 0, 0.373, 0.2126], ["N", "8b", 0.2127, 0.0979, 0.4028], ["N", "8b", 0.2577, 0.1444, 0.0835], ["H", "4a", 0, 0.3773, 0.1233], ["H", "8b", 0.1036, 0.4233, 0.2402], ["H", "8b", 0.163, 0.3612, 0.6543], ["H", "8b", 0.1942, 0.4195, 0.5242], ["H", "8b", 0.2193, 0.267, 0.5482]], "relaxed_in": "r²SCAN+rVV10", "starting_structure": "a calculated one from the Materials Cloud three-dimensional crystals database, as copied in the data set Massive Atomic Diversity"}, "ground_state": {"method": "r²SCAN+rVV10", "program": "dft", "energy_above_hull_meV_per_atom": 179, "band_gap_eV": 2.57, "magnetic_order": "none"}, "notes_on_the_results": {"notes": ["Spin–orbit coupling doesn't change the gap in r²SCAN on this structure, and so is taken not to change HSE06's."]}, "run_times": {"this_property": ["HSE06 single point with band energies (42 atoms, 18 k-points, bands at 4 k-points): 46 s on 16 vCPUs (AMD EPYC).", "r²SCAN single point (42 atoms, 18 k-points): 19 s on 4 vCPUs (AMD EPYC).", "r²SCAN single point (42 atoms, 96 k-points): 17 s on 16 vCPUs (AMD EPYC).", "r²SCAN single point with band energies (42 atoms, 18 k-points, bands at 54 k-points): 19 s on 16 vCPUs (AMD EPYC).", "r²SCAN single point with band energies (42 atoms, 18 k-points, bands at 4 k-points): 23 s on 4 vCPUs (AMD EPYC).", "r²SCAN+SOC single point with band energies (42 atoms, 18 k-points, with a search for the band edges over many further k-points): 87 s on 16 vCPUs (AMD EPYC).", "Together these used 48 vCPU-minutes.", "Of these, the runs added for a study of the band edges with spin–orbit coupling (methods run: r²SCAN, r²SCAN+SOC) used 36 vCPU-minutes.", "A calculation may also rest on runs that weren't added for it."]}}